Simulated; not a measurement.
{"material": "Fm-3m Co₂MnGa(111) on P2₁/m Pt₆Si₅(001)", "family": "joints between two conductors", "design": {"substrate": "Pt6Si5", "film": "Co2MnGa", "fit": 1}, "method": "One abrupt interface between two stoichiometric slabs in vacuum, at 0 K, with the film strained to the substrate. Indices are on the axes of each space group's standard setting. Each crystal was relaxed beforehand in r²SCAN+rVV10 in VASP. The learned potential PET-MAD ranked its faces and endings, and with D3 chose the arrangement, and but for magnetic metals and some other magnets set the film's thinning and inner displacements and each slab's far face, which DFT holds as they are. r²SCAN+rVV10 in our DFT code (PAW, 480 eV, dipole correction) relaxed up to 6 Å on each side of the interface, and the same atoms of each slab alone, for up to three pairs of endings. The values are those of the pair with the highest work of separation less the cost of its two cuts, which is the potential's less what the bare slabs gain in DFT.", "check_against_measurements": {"summary": "The works were compared with published values for 30 pairs. The 6 pairs of solid elements, whose values rest on estimated surface energies, were 0.27 J/m² off (root mean square), but the 24 of a metal on a carbide, nitride or boride, mostly measured as liquid drops and then raised by 28% (the median by which the solid metals' calculated surface energies exceed their liquids' measured surface tensions), were 1.3 J/m² too high on average, and their differences hardly beat predicting none (1.15 against 1.26 J/m²). The work functions of 41 faces, nearly all of elements, were 0.31 eV off, and 0.11 eV too low on average. Works between other compounds, and the distance, are unchecked. About a fifth of the library was added after this comparison: most of its magnets, ordered alloys and semimetals, every crystal of over 24 atoms, and those with Pr, Nd or a noble gas.", "properties": {"work of separation": {"bar": "missed, with an error in a change of 1.18 J/m², against a bar of 0.45 and 1.44 for predicting no change", "least_change_taken_as_resolved": "1.45 J/m²"}, "contact potential": {"bar": "missed, with an error in a change of 0.41 eV, against a bar of 0.30 and 0.82 for predicting no change", "least_change_taken_as_resolved": "0.45 eV"}}}, "warnings": ["r²SCAN often makes a magnetic metal's moments too large, as it may Co₂MnGa's.", "Nothing tests how far the two crystals would react in time, or whether this interface could be grown. Other faces, endings or oxygen contents can give very different values."], "caution": "Some of these results are doubtful; see the notes after them.", "substrate": {"formula": "Pt6Si5", "space_group": "P2_1/m", "lattice_lengths_A": [6.174, 3.518, 15.455], "face": "(001)", "cells_in_the_ending": 1, "outer_planes_before_relaxing": "Si, PtSi at 0.8 Å, Pt₂ at 2.5 Å", "on_the_relaxed_bare_face": "each element's outermost atom lies at a depth of 0.0 Å for Si and 0.4 Å for Pt", "bare_work_function_eV": 5.31}, "film": {"formula": "Co2MnGa", "space_group": "Fm-3m", "lattice_lengths_A": [5.66, 5.66, 5.66], "face": "(111)", "cells_in_the_ending": 1, "outer_planes_before_relaxing": "Co, Mn at 0.8 Å, Co at 1.6 Å, Ga at 2.5 Å", "on_the_relaxed_bare_face": "each element's outermost atom lies at a depth of 0.0 Å for Co, 0.8 Å for Mn and 2.4 Å for Ga", "note": "The lattice lengths are the unstrained crystal's, and the bare levels the strained film's.", "bare_work_function_eV": 4.29}, "fit": "3 cells of Co₂MnGa(111) on 2 of Pt₆Si₅(001), with [11-2] along [010], in 43.4 Å² and 92 atoms; the film is strained by +2.9% and +1.5% in the plane and −2.4% along its normal", "values": {"work_of_separation_J_per_m2": 4.53, "shortest_distance_across_A": 2.14, "contact_potential_eV": -1.02}, "standard_errors": {"work_of_separation_J_per_m2": 0.22, "contact_potential_eV": 0.05, "shortest_distance_across_A": 0.06}, "definitions": {"work_of_separation_J_per_m2": "The energy to part the interface into two relaxed slabs, with the film still strained.", "shortest_distance_across_A": "The shortest distance between an atom of the substrate and one of the film.", "contact_potential_eV": "The film's work function less the substrate's, on the bare faces that join.", "standard_errors": "Rough allowances for tied endings, a field in a slab, charge in r²SCAN's bands or a semimetal's gap on the k-mesh. They aren't statistical, and leave out the method's own error."}, "search": ["the learned potential PET-MAD, with D3's dispersion, relaxed 48 placings of 6 pairs of endings, and has a work of separation of 4.64 J/m² for this one", "Pt₆Si₅ ends, before relaxing and in one cell of its face, in Si, PtSi at 0.8 Å, Pt₂ at 2.5 Å", "Co₂MnGa ends, before relaxing and in one cell of its face, in Co, Mn at 0.8 Å, Co at 1.6 Å, Ga at 2.5 Å", "the potential has no spin, and was given Ni in place of Co and Cr in place of Mn", "in the search, magnetic Co₂MnGa kept its bulk's structure throughout"], "other_endings": ["in the same DFT with Pt₆Si₅ ending in Pt, PtSi at 0.4 Å, Si at 1.7 Å, PtSi at 2.6 Å, which ranks 0.31 J/m² behind: contact potential −0.92 eV and work of separation 4.10 J/m², with a bare work function of 5.21 eV for Pt₆Si₅ and Co–Si nearest across (its joined cell's furthest atom, of Si, moved 1.31 Å; less sure, for a rearranged joined cell)", "in the same DFT with Pt₆Si₅ ending in PtSi, Pt at 0.4 Å, Pt at 2.0 Å, PtSi at 2.3 Å, which ranks 0.54 J/m² behind: contact potential −0.93 eV and work of separation 4.06 J/m², with a bare work function of 5.22 eV for Pt₆Si₅ and Co–Si nearest across (its joined cell's furthest atom, of Co, moved 1.55 Å; less sure, for a rearranged joined cell and an unsettled relaxation)", "another pair of endings ties with the first, in this ranking or in the potential's alone, so its values could have come first"], "bonding": "shortest distance across 2.14 Å (Co–Si, the film's atom first); contacts within 1.17 times their covalent radii and 0.7 Å of both atoms' shortest: Co–Si 20.7 per nm² at 2.14–2.61 Å, Mn–Si 11.5 per nm² at 2.43–2.73 Å, Co–Pt 11.5 per nm² at 2.52–2.83 Å, Mn–Pt 4.6 per nm² at 2.72–2.84 Å", "magnetism": ["bulk Co₂MnGa is ferromagnetic, with 0.8 µB on Co and 3.0 µB on Mn and 4.4 µB for each formula unit, which came lowest from 10 collinear starts in VASP's r²SCAN before it was relaxed, by 36 meV for each magnetic atom; longer and non-collinear orders weren't tried, and the real crystal's may differ", "in our DFT code's spheres, which differ from VASP's, its magnetic atoms nearest the interface have 0.2 to 1.6 µB on Co, against 1.9 µB on Co at the bare face; inside the slab they have 3.0 µB on Mn and 0.9 to 1.0 µB on Co", "with spins started as in the bulk, the joined cell has 59.9 µB, and its parts 65.3"], "moments_of_the_structures_atoms_bohr_magnetons": [-0.0, -0.0, -0.0, -0.0, 0.0, -0.0, -0.0, -0.0, -0.0, -0.0, -0.0, -0.0, 0.0, -0.0, -0.0, -0.0, -0.01, -0.01, -0.01, -0.01, 0.03, -0.03, 0.0, -0.0, 0.0, 0.0, -0.0, 0.0, 0.0, -0.0, -0.0, -0.0, -0.0, -0.0, -0.0, -0.0, 0.0, 0.0, -0.0, 0.0, 0.05, -0.04, 0.06, -0.05, -0.08, 1.37, 3.2, 1.19, -0.07, 0.92, 3.0, 0.91, -0.07, 0.92, 3.15, 1.1, -0.08, 1.46, 3.08, 1.63, -0.08, 1.37, 3.2, 1.21, -0.07, 0.92, 2.97, 0.91, -0.07, 1.0, 3.12, 1.09, -0.05, 1.43, 3.09, 0.22, -0.08, 1.37, 3.2, 1.2, -0.07, 0.92, 2.99, 0.95, -0.07, 0.96, 2.98, 1.03, -0.07, 1.05, 3.25, 1.11], "structure": {"cell_A": [[-7.036, 0.0, 0.0], [-3.518, -6.174, 0.0], [0.0, 0.0, 40.32]], "symbols": "Pt Si Pt Pt Si Pt Si Pt Si Pt Pt Si Si Pt Pt Si Si Pt Pt Si Pt Si Pt Si Pt Pt Si Pt Si Pt Si Pt Pt Si Si Pt Pt Si Si Pt Pt Si Pt Si Ga Co Mn Co Ga Co Mn Co Ga Co Mn Co Ga Co Mn Co Ga Co Mn Co Ga Co Mn Co Ga Co Mn Co Ga Co Mn Co Ga Co Mn Co Ga Co Mn Co Ga Co Mn Co Ga Co Mn Co", "substrate_atoms": 44, "positions_from_the_learned_potential_A": [[-4.39, -3.53, 6.77], [-6.15, -1.99, 6.76], [-6.15, -5.85, 7.2], [-4.4, -1.39, 8.72], [-4.39, -5.22, 8.77], [-6.15, -3.67, 9.07], [-6.16, -1.73, 10.42], [-4.4, -0.18, 11.23], [-6.16, -4.48, 11.26], [-6.16, -1.9, 12.82], [-4.4, -4.23, 12.9], [-4.4, -0.45, 13.72], [-6.16, -3.55, 14.58], [-6.15, -1.23, 15.55], [-4.4, -4.96, 15.57], [-4.41, -2.6, 16.61], [-6.14, -5.69, 17.34], [-6.21, -1.86, 18.29], [-4.36, -4.25, 18.27], [-4.42, -1.11, 19.83], [-6.14, -5.83, 19.72], [-3.06, -3.44, 20.3], [-7.91, -3.53, 6.77], [-2.63, -1.99, 6.76], [-9.67, -5.85, 7.2], [-0.88, -1.39, 8.72], [-7.91, -5.22, 8.77], [-2.63, -3.67, 9.07], [-2.64, -1.73, 10.42], [-0.88, -0.18, 11.23], [-2.64, -4.48, 11.26], [-2.64, -1.9, 12.82], [-7.92, -4.23, 12.9], [-0.88, -0.45, 13.72], [-2.64, -3.55, 14.58], [-2.63, -1.26, 15.62], [-7.92, -4.98, 15.57], [-7.89, -2.65, 16.56], [-9.68, -5.73, 17.47], [-2.57, -2.06, 18.41], [-7.93, -4.28, 18.28], [-7.77, -1.95, 20.14], [-9.78, -5.84, 20.06], [-6.0, -3.93, 20.93], [-8.19, -4.36, 33.56], [-2.33, -2.3, 32.76], [-3.5, -4.36, 31.97], [-8.19, -4.36, 31.17], [-2.33, -2.3, 30.37], [-3.5, -4.36, 29.57], [-8.19, -4.36, 28.78], [-2.33, -2.3, 27.98], [-3.5, -4.36, 27.18], [-8.19, -4.36, 26.38], [-2.33, -2.3, 25.59], [-3.5, -4.36, 24.79], [-8.19, -4.36, 23.99], [-2.33, -2.3, 23.19], [-3.5, -4.36, 22.4], [-8.19, -4.36, 21.6], [-4.68, -2.3, 33.56], [-5.85, -0.24, 32.76], [-7.02, -2.3, 31.97], [-4.68, -2.3, 31.17], [-5.85, -0.24, 30.37], [-7.02, -2.3, 29.57], [-4.68, -2.3, 28.78], [-5.85, -0.24, 27.98], [-7.02, -2.3, 27.18], [-4.68, -2.3, 26.38], [-5.85, -0.24, 25.59], [-7.02, -2.3, 24.79], [-4.68, -2.3, 23.99], [-5.85, -0.24, 23.19], [-7.02, -2.3, 22.4], [-4.68, -2.3, 21.6], [-1.16, -0.24, 33.56], [-5.85, -4.36, 32.76], [-3.5, -0.24, 31.97], [-1.16, -0.24, 31.17], [-5.85, -4.36, 30.37], [-3.5, -0.24, 29.57], [-1.16, -0.24, 28.78], [-5.85, -4.36, 27.98], [-3.5, -0.24, 27.18], [-1.16, -0.24, 26.38], [-5.85, -4.36, 25.59], [-3.5, -0.24, 24.79], [-1.16, -0.24, 23.99], [-5.85, -4.36, 23.19], [-3.5, -0.24, 22.4], [-1.16, -0.24, 21.6]], "relaxed_positions_A": [[-4.39, -3.53, 6.77], [-6.15, -1.99, 6.76], [-6.15, -5.85, 7.2], [-4.4, -1.39, 8.72], [-4.39, -5.22, 8.77], [-6.15, -3.67, 9.07], [-6.16, -1.73, 10.42], [-4.4, -0.18, 11.23], [-6.16, -4.48, 11.26], [-6.16, -1.9, 12.82], [-4.4, -4.23, 12.9], [-4.4, -0.45, 13.72], [-6.16, -3.55, 14.58], [-6.14, -1.22, 15.54], [-4.39, -4.98, 15.56], [-4.4, -2.61, 16.57], [-6.15, -5.69, 17.34], [-6.14, -1.82, 18.27], [-4.38, -4.26, 18.25], [-4.45, -1.15, 20.08], [-6.14, -5.88, 19.72], [-3.04, -3.4, 20.26], [-7.91, -3.53, 6.77], [-2.63, -1.99, 6.76], [-9.67, -5.85, 7.2], [-0.88, -1.39, 8.72], [-7.91, -5.22, 8.77], [-2.63, -3.67, 9.07], [-2.64, -1.73, 10.42], [-0.88, -0.18, 11.23], [-2.64, -4.48, 11.26], [-2.64, -1.9, 12.82], [-7.92, -4.23, 12.9], [-0.88, -0.45, 13.72], [-2.64, -3.55, 14.58], [-2.62, -1.24, 15.58], [-7.92, -4.97, 15.6], [-7.89, -2.6, 16.6], [-9.66, -5.71, 17.44], [-2.68, -2.03, 18.33], [-7.91, -4.24, 18.31], [-7.83, -1.87, 20.01], [-9.72, -5.79, 19.95], [-5.53, -4.12, 21.04], [-8.0, -4.38, 33.61], [-2.13, -2.33, 32.81], [-3.3, -4.38, 32.01], [-8.0, -4.38, 31.22], [-2.13, -2.33, 30.42], [-3.3, -4.38, 29.62], [-8.0, -4.38, 28.82], [-2.13, -2.33, 28.03], [-3.3, -4.38, 27.23], [-7.99, -4.39, 26.37], [-2.11, -2.32, 25.55], [-3.29, -4.4, 24.8], [-7.99, -4.38, 23.89], [-2.12, -2.32, 22.98], [-3.21, -4.49, 22.42], [-7.93, -4.2, 21.13], [-4.48, -2.33, 33.61], [-5.65, -0.27, 32.81], [-6.82, -2.33, 32.01], [-4.48, -2.33, 31.22], [-5.65, -0.27, 30.42], [-6.82, -2.33, 29.62], [-4.48, -2.33, 28.82], [-5.65, -0.27, 28.03], [-6.82, -2.33, 27.23], [-4.47, -2.33, 26.44], [-5.64, -0.27, 25.56], [-6.81, -2.36, 24.77], [-4.44, -2.31, 24.11], [-5.6, -0.34, 22.99], [-6.82, -2.33, 22.32], [-4.37, -2.44, 21.79], [-0.96, -0.27, 33.61], [-5.65, -4.38, 32.81], [-3.3, -0.27, 32.01], [-0.96, -0.27, 31.22], [-5.65, -4.38, 30.42], [-3.3, -0.27, 29.62], [-0.96, -0.27, 28.82], [-5.65, -4.38, 28.03], [-3.3, -0.27, 27.23], [-0.95, -0.27, 26.4], [-5.64, -4.39, 25.63], [-3.29, -0.23, 24.76], [-0.93, -0.31, 24.0], [-5.61, -4.38, 23.23], [-3.27, -0.22, 22.32], [-0.95, -0.25, 21.62]], "largest_force_eV_per_A": 0.058}, "notes_on_the_results": {"warnings": ["The joined cell has rearranged, moving an atom of Si in Pt₆Si₅ by 2.4 Å, and another search could end elsewhere.", "Alone, the slab of Pt₆Si₅ has rearranged, moving an atom of Si by 1.6 Å. Its bare levels are that slab's, and the work is measured against it."]}, "run_times": ["structure search with the learned potential PET-MAD and D3 (92 atoms): 147 s on 16 vCPUs (AMD EPYC).", "r²SCAN+rVV10 relaxation of a slab in our DFT code, 10 runs (44 to 92 atoms): 110 to 3,933 s each on 16 vCPUs (Intel Xeon).", "r²SCAN+rVV10 single point of a slab in our DFT code, 3 runs (92 atoms): 429 to 668 s each on 60 vCPUs (Intel Xeon).", "r²SCAN+rVV10 single point of a slab in our DFT code, 4 runs (44 to 48 atoms): 56 to 175 s each on 16 vCPUs (Intel Xeon)."]}